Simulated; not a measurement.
{"formula": "CsBaErO3", "space_group": "Cmcm", "property": "refractive index and optical absorption", "method": {"name": "r²SCAN by independent particles, moved to HSE06's gap, without excitons, local fields, phonons or spin–orbit coupling", "program": "our DFT code", "known_error": "We have no test with 4f electrons held in the core, and in our tests on 54 other crystals with direct gaps over 1.2 eV, it missed the refractive index measured below the gap by 3% on average."}, "notes": ["The 4f electrons of Er are held in the core, so every transition from or to them is missing, and the real crystal can absorb light below these onsets.", "The remaining notes are on the crystal's structure and ground state.", "Er is calculated as trivalent, with its 4f electrons held in the core, so their moment and levels are left out. Its PAW file is pslibrary's, regenerated with an added f projector that was set by agreement with VASP.", "The gap in r²SCAN is usually too narrow, but the 4f levels that are left out, above all Pr's and Tb's, can really lie inside a wide gap, and make the real one narrower still."], "values": {"refractive_index_at_long_wavelengths": 1.85, "electronic_permittivity": 3.42, "refractive_index_at_589_nm": 1.89, "refractive_index_at_589_nm_by_polarisation": {"along a": 1.87, "along b": 1.91, "along c": 1.87}, "birefringence_at_long_wavelengths": 0.039, "birefringence_at_589_nm": 0.042, "abbe_number": 34, "onset_of_direct_absorption_at_1_per_μm_eV": 5.04, "onset_above_band_gap_eV": 0.65, "onset_of_direct_absorption_at_10_per_μm_eV": 5.7, "direct_absorption_at_589_nm_per_μm": 0, "efficiency_of_an_ideal_solar_cell_0.5_μm_thick_by_direct_absorption_percent": 0.0}, "structure": {"cell": {"a": 6.441, "b": 12.931, "c": 6.24}, "sites": [["Cs", "4c", 0, 0.2482, 0.25], ["Ba", "4c", 0, 0.5857, 0.25], ["Er", "4c", 0, 0.944, 0.25], ["O", "4c", 0, 0.7825, 0.25], ["O", "8e", 0.2221, 0, 0]], "relaxed_in": "r²SCAN", "starting_structure": "a calculated one from the Alexandria database"}, "ground_state": {"method": "r²SCAN", "program": "our DFT code", "energy_above_hull_meV_per_atom": 0, "magnetic_order_without_4f_moments": "none"}, "notes_on_the_results": {"notes": ["Every transition is moved up by 0.78 eV, which makes the least direct gap 4.40 eV, as in HSE06. That is also its band gap, to within 0.02 eV.", "The transition across r²SCAN's least direct gap, at Γ, is weak: its Kane energy 2|p|²/m is 0.04 eV, as a mean over polarisations (0.00 along a, 0.00 along b and 0.11 along c). The first transition at that point whose mean Kane energy is 1 eV or more lies 0.75 eV higher.", "Direct absorption that is under 1 per μm, but can still matter in a thick piece, begins at the least direct gap of 4.40 eV.", "Some polarisation reaches 1 per μm at 4.85 eV, and at 5.54 eV all of them do, a spread of 0.69 eV. By axis, it is first reached at 5.13 eV along a, 5.54 eV along b and 4.85 eV along c.", "Up to 11 eV, the mean ε₂, smoothed by 0.1 eV, has peaks of 4.8 at 7.9 eV and 3.6 at 9.5 eV.", "The onsets share the error of HSE06's gap. In our tests on crystals other than halides to which it gave 4 to 6 eV, HSE06 missed 14 measured band gaps by 0.4 eV on average, nearly always too narrow, and 28 edges of absorption by as much, either way."]}, "run_times": {"this_property": ["Our DFT code, HSE06 single point with band energies (12 atoms, 3×3×3 k-mesh, bands at 5 k-points): 78 s on 16 vCPUs (Intel Xeon).", "Our DFT code, r²SCAN single point with independent-particle optics (12 atoms, 96 k-points, 48-point k-mesh for the optics, 118 bands, k·p interpolation between the k-points): 59 s on 4 vCPUs (Intel Xeon).", "Our DFT code, r²SCAN single point with independent-particle optics (12 atoms, 96 k-points, 1 k-point for the optics, 46 empty bands): 27 s on 4 vCPUs (Intel Xeon).", "Together these used 27 vCPU-minutes."]}}